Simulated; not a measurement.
{"formula": "Sr3Zn2P4", "space_group": "C2/m", "property": "relaxed structure and formation energy", "method": {"name": "r²SCAN", "program": "dft", "known_error": "On compounds other than oxides and halides in our tests, it missed measured formation enthalpies by 0.06 eV per atom and volumes by 1.6% on average. Its competing phases and elements may have used any of our builds. Put on one zero, their energies agreed within 0.13 meV per atom in nine of ten, but about one magnetic run in fifty ended in another state."}, "notes": ["A learned potential took the relaxation's first steps, and DFT finished it. No distortion of lower symmetry was looked for, except any that an order of spins or orbitals brings, so the crystal may be unstable against one.", "The hull is built from a list of measured and predicted phases of these elements, in the same method. Most of those were relaxed by a learned potential and then loosely by DFT, which in a few left the potential's cell as it was.", "A label such as Sr1 counts that element's sites, in the structure's order.", "The formation energy is relative to fcc Sr (ferromagnetic in r²SCAN, unlike the real metal; the moments lower that metal by about 8 meV per Sr atom), hcp Zn and black P (measured enthalpies usually start from red P or else from white P, which lies higher).", "Our list of phases has no other structure of this formula, so none was compared."], "caution": "Some of these results are doubtful; see the notes after them.", "values": {"formation_energy_eV_per_atom": -1.019, "energy_above_hull_meV_per_atom": 2, "cohesive_energy_eV_per_atom": 3.45, "band_gap_eV": 0.0, "states_at_fermi_level_per_eV_per_atom": 0.05, "unenhanced_sommerfeld_coefficient_mJ_per_K2_per_mol_of_atoms": 0.12, "density_g_per_cm3": 4.17, "volume_Å3_per_atom": 22.92, "magnetic_order": "none", "dimensions_of_bonding": 3, "is_polar": false, "nearest_neighbours_Å": {"P–P": 2.25, "Zn–P": 2.48, "Sr–P": 3.0}, "neighbours": {"Sr1": "6 P (2 at 3.00 and 4 at 3.09 Å) [SrP₆ octahedron, angles 86 to 94°]", "Sr2": "7 P at 3.13 to 3.22 Å [1 more P at 3.79 Å]", "Zn": "4 P (2 at 2.48, 1 at 2.49 and 1 at 2.54 Å) [ZnP₄ tetrahedron, angles 101 to 116°]", "P1": "3 Zn (2 at 2.48 and 1 at 2.49 Å) and 4 Sr (1 at 3.00, 2 at 3.13 and 1 at 3.20 Å)", "P2": "1 P at 2.25 Å, 1 Zn at 2.54 Å (P–P–Zn 120°) and 6 Sr (2 at 3.09, 2 at 3.15 and 2 at 3.22 Å)"}, "shortest_distances_of_other_pairs_Å": {"Zn–Zn": 3.15, "Sr–Zn": 3.26, "Sr–Sr": 3.65}, "lowest_mixture_of_other_formulas": [{"formula": "SrZn2P2", "space_group": "P-3m1", "share_of_atoms": 0.556, "formation_energy_eV_per_atom": -0.838, "structure_is_from": "the Materials Project"}, {"formula": "SrP", "space_group": "P-62m", "share_of_atoms": 0.444, "formation_energy_eV_per_atom": -1.251, "structure_is_from": "the Materials Project"}], "energy_above_that_mixture_meV_per_atom": 2}, "structure": {"cell": {"a": 15.799, "b": 4.2, "c": 6.749, "beta": 112.94}, "sites": [["Sr", "2a", 0, 0, 0], ["Sr", "4i", 0.143, 0, 0.5756], ["Zn", "4i", 0.3287, 0, 0.0339], ["P", "4i", 0.2061, 0, 0.1783], ["P", "4i", 0.4897, 0, 0.3253]], "relaxed_in": "r²SCAN", "before_relaxation": {"source": "a calculated one, made by putting other elements into a structure from the Materials Project or the Crystallography Open Database and relaxing it with the learned potential PET-OMat", "space_group": "C2/m", "cell": {"a": 15.871, "b": 4.22, "c": 6.779, "beta": 112.98}, "sites": [["Sr", "2a", 0, 0, 0], ["Sr", "4i", 0.1427, 0, 0.5768], ["Zn", "4i", 0.3288, 0, 0.0327], ["P", "4i", 0.2059, 0, 0.179], ["P", "4i", 0.4905, 0, 0.3255]]}}, "notes_on_the_results": {"notes": ["The states at the Fermi level are averaged over about 0.1 eV. Its bands overlap so little that this average may be what gives it most of them, so they and the Sommerfeld coefficient are only rough.", "Through its 6 P, Sr1 shares faces with 2 Sr, edges with 4 Sr and 4 Zn, and corners with 12 Sr (Sr–P–Sr 126 to 144°) and 2 Zn. Through its 7 P, Sr2 shares faces with 4 Sr, edges with 5 Sr and 3 Zn, and corners with 6 Sr and 7 Zn. Through its 4 P, Zn shares edges with 5 Sr and 2 Zn, and corners with 8 Sr and 2 Zn (Zn–P–Zn 116°).", "The relaxed crystal is itself among the listed phases, one from Alexandria.", "No moments survive from a start with parallel spins.", "It has no gap, as the valence and conduction bands overlap, by at least 0.08 eV.", "Its bands, in r²SCAN, touch or overlap only slightly, and that functional can close a real gap."]}, "run_times": {"relaxation_and_ground_state": ["The learned potential PET-MAD, first guess at the structure, which DFT may not use (9 atoms): 11 s on 4 vCPUs (AMD EPYC).", "r²SCAN single point, 2 runs (9 atoms): 11 s (160 k-points, light settings) and 12 s (48 k-points, spin-polarised) on 4 vCPUs (AMD EPYC).", "r²SCAN single point, 2 runs (9 atoms): 7 s (450 k-points) and 7 s (160 k-points, spin-polarised, light settings) on 16 vCPUs (AMD EPYC).", "r²SCAN relaxation (9 atoms, 200 k-points, 5 steps): 8 s on 16 vCPUs (AMD EPYC).", "r²SCAN single point with band energies (9 atoms, 240 k-points, bands at 296 k-points): 12 s on 16 vCPUs (AMD EPYC).", "r²SCAN single point with band energies, 2 runs (9 atoms, 240 k-points): 15 s (bands at 11 k-points) and 18 s (bands at 22 k-points) on 4 vCPUs (AMD EPYC).", "Together these used 14 vCPU-minutes."]}}